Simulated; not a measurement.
{"formula": "Li4HfTiO6", "space_group": "C2", "property": "spin–orbit splittings at the band edges", "method": {"name": "r²SCAN with spin–orbit coupling", "program": "dft", "known_error": "In our tests on 11 semiconductors with no atom heavier than tellurium, r²SCAN's split-off energies were typically 5% under the measured ones (in Carrier and Wei, arXiv:cond-mat/0403409), while its gaps are usually too narrow, and its spin splittings have had only one test against measurement (Sakano et al., arXiv:1205.3005)."}, "notes": ["The bands, and so the gap, were made self-consistent with spin–orbit coupling, with no atom moved.", "Coordinates of k are in the reciprocal axes of the conventional cell.", "The remaining notes are on the crystal's structure and ground state.", "In a wide-gap oxide of Ti, V, Nb, Ta, Mo or W, the gap in r²SCAN is typically 0 to 15% below the measured edge of absorption, by our tests."], "structure": {"cell": {"a": 5.21, "b": 9.036, "c": 5.128, "beta": 109.54}, "sites": [["Li", "2a", 0, 0, 0], ["Li", "2a", 0, 0.3146, 0], ["Li", "2a", 0, 0.6297, 0], ["Li", "2b", 0, 0.1504, 0.5], ["Hf", "2b", 0, 0.8169, 0.5], ["Ti", "2b", 0, 0.4819, 0.5], ["O", "4c", 0.2225, 0.645, 0.7353], ["O", "4c", 0.2371, 0.4781, 0.271], ["O", "4c", 0.2409, 0.3333, 0.7295]], "relaxed_in": "r²SCAN", "starting_structure": "a calculated one from the Open Quantum Materials Database"}, "values": {"r²SCAN_gap_without_the_coupling_eV": 3.85, "r²SCAN_gap_with_the_coupling_eV": 3.84, "valence_top_at": "near k = (0.23, 0.19, −0.06)", "conduction_bottom_at": "zone-boundary point k = (0, 1, 0)", "valence_spin_splitting_meV": 3, "conduction_spin_splitting_meV": 0, "conduction_spin_splitting_coefficient_α_eV_Å": "under 0.05"}, "ground_state": {"method": "r²SCAN", "program": "dft", "energy_above_hull_meV_per_atom": 21, "magnetic_order": "none"}, "notes_on_the_results": {"notes": ["Without the coupling, neither edge is a threefold level that lies clear of the other bands, so no split-off energy is given.", "Spins at the valence edge: the band's two branches lie 2.9 meV apart. The edge is a valley away from the k-points at which time reversal makes them meet, so it has no linear coefficient. Of such points the band comes nearest to the edge at Γ, 37 meV lower, near which its branches part by 2αk, with α of 0.13 eV Å along [1 0 −2] and next to nothing across it.", "Spins at the conduction edge: the band's two branches lie within 1 meV of each other. Near the zone-boundary point k = (0, 1, 0) they have no splitting that is linear in k, or one with a coefficient under 0.05 eV Å. The fit gives about 0.006, which is too small to be resolved here."]}, "run_times": {"this_property": ["r²SCAN+SOC single point with band energies (12 atoms, 100 k-points, with a search for the band edges over many further k-points): 23 s on 16 vCPUs (Intel Xeon)."]}}